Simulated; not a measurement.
{"material": "amorphous Si₆₅B₃₅ oxynitride with 65% N", "nominal_atomic_percent": {"B": 14.72, "N": 37.66, "O": 20.28, "Si": 27.34}, "how_its_cells_were_made": "The learned potential PET-MAD-S 1.6 cooled 6 melts of about 100 atoms (starting temperature 3900 to 4300 K) at 110 to 120 K/ps, with its pressure corrected to DFT's, to 45% of their starting temperature, and then to 300 K in a few ps. VASP, in r²SCAN+rVV10 without spin, then relaxed each glass's atoms and volume at 0 K. Springs kept the hot anions from pairing. So fast a quench leaves more disorder than a real glass has, and the composition may really crystallise or unmix.", "cell": "Number 1 of 6. One cell's values scatter about the glass's.", "atoms_in_the_cell": {"B": 14, "N": 36, "O": 19, "Si": 26}, "structure": {"method": "A learned potential's quench, last relaxed in r²SCAN+rVV10 by our DFT code.", "cubic_cell_side_angstrom": 10.248, "positions_angstrom": {"B": [[9.9, 9.36, 1.14], [5.51, 3.54, 9.27], [6.65, 9.51, 7.09], [1.51, 0.37, 9.88], [3.99, 6.2, 6.27], [3.31, 6.19, 8.77], [6.07, 0.96, 2.91], [8.84, 9.12, 6.43], [7.62, 2.59, 1.75], [9.8, 3.3, 4.06], [7.32, 9.85, 4.78], [3.88, 1.95, 2.77], [7.45, 6.7, 3.49], [9.63, 2.44, 5.84]], "N": [[4.14, 8.4, 1.73], [7.23, 0.38, 3.61], [0.23, 0.14, 0.25], [8.04, 9.78, 7.43], [10.18, 4.05, 2.91], [0.28, 5.52, 0.99], [6.3, 9.38, 5.69], [2.66, 0.96, 5.58], [3.45, 5.99, 4.88], [2.86, 10.04, 10.1], [9.61, 1.85, 4.43], [8.75, 1.66, 1.82], [2.29, 3.75, 5.52], [3.3, 5.64, 7.4], [3.93, 7.46, 9.16], [7.49, 6.14, 9.92], [7.92, 3.91, 1.36], [7.89, 6.39, 2.16], [6.24, 4.16, 8.15], [4.83, 2.21, 9.41], [9.79, 9.53, 2.63], [10.02, 2.99, 10.08], [3.81, 8.63, 4.47], [9.5, 3.85, 5.4], [3.55, 2.16, 1.36], [3.85, 2.93, 3.82], [4.64, 0.67, 3.1], [1.82, 1.6, 9.12], [1.23, 7.08, 3.23], [6.3, 2.06, 1.98], [1.43, 8.65, 5.08], [8.46, 5.67, 7.22], [5.01, 7.19, 6.48], [5.64, 4.12, 0.29], [6.23, 7.51, 3.65], [9.74, 1.97, 7.28]], "O": [[2.49, 5.57, 9.66], [6.67, 8.38, 1.0], [7.08, 1.9, 6.98], [6.8, 4.15, 5.57], [5.42, 6.03, 1.63], [8.11, 6.18, 4.6], [2.11, 9.75, 2.76], [5.72, 9.28, 8.07], [8.65, 9.49, 5.1], [9.62, 8.08, 6.74], [3.18, 9.02, 7.14], [8.14, 1.27, 9.42], [1.73, 7.77, 0.46], [9.27, 8.32, 0.52], [1.17, 4.02, 7.99], [0.84, 5.98, 6.36], [2.41, 4.89, 2.72], [4.67, 2.74, 6.41], [0.22, 6.7, 8.81]], "Si": [[8.29, 1.17, 7.81], [6.16, 3.19, 6.72], [5.39, 8.09, 5.04], [9.35, 1.46, 0.27], [2.45, 7.33, 4.46], [3.36, 1.49, 9.95], [2.7, 9.63, 5.71], [5.61, 7.59, 1.99], [7.36, 5.4, 8.45], [5.11, 2.65, 0.88], [8.23, 4.95, 5.62], [0.91, 5.51, 2.58], [8.94, 0.72, 3.25], [7.97, 7.41, 0.81], [3.7, 9.52, 2.95], [1.9, 4.79, 6.79], [9.66, 4.03, 1.21], [0.59, 2.67, 8.58], [3.04, 4.43, 4.12], [3.38, 2.38, 5.44], [3.23, 8.43, 0.25], [9.94, 6.63, 7.31], [1.14, 6.38, 10.09], [0.88, 8.82, 3.43], [4.48, 8.28, 7.76], [6.77, 5.2, 1.07]]}}, "density": {"method": "The volume that VASP's r²SCAN+rVV10 gave after the learned potential's quench.", "known_error": "It was 4% from the measured density (root mean square) in 45 oxide glasses and dense films.", "g_per_cm3": 2.61}, "thermal_conductivity": {"method": "Calculated by the harmonic theory of Allen and Feldman, in r²SCAN+rVV10 without spin, by our plane-wave PAW DFT code. That relaxed the cell's atoms again at its volume, to 0.003 eV/Å, and found its force constants by perturbation theory, at 500 eV and Γ. They were interpolated to 4×4×4 wavevectors, with the long-ranged forces of the Born charges. A mode's diffusivity sums its couplings to the others by the heat flux, and we gave that sum's delta function a Gaussian's standard deviation of 2.1 meV, which is four spacings of the lower half of the modes. The modes have Bose–Einstein statistics, and the structure is frozen at every temperature. Anharmonicity, the long free paths of sound waves, any electrons' heat and a film's interfaces are left out.", "known_error": "It usually reads low, and it failed its check on films. For about 55 bulk oxide glasses at room temperature, it gave a median 0.8 of the measured value, and 0.65 to 1.1 for eight in ten. About a quarter of those were measured as diffusivities, which we multiplied by our own heat capacities. For 19 oxide and nitride films the median was 0.8 too, but that range was 0.5 to 1.6, and it predicted the changes between one laboratory's films no better than assuming none. In–Zn and In–Ga–Zn oxides read 0.45 to 0.75, and no oxide of Hf or Zr could be checked. Other temperatures are nearly unchecked, and the cold values can be much lower still, as Si₃N₄'s was at 100 K.", "at_300_k_w_per_m_k": 1.07, "along_x_y_and_z_at_300_k_w_per_m_k": [0.978, 1.12, 1.12], "by_temperature_w_per_m_k": {"100 K": 0.407, "150 K": 0.64, "200 K": 0.823, "250 K": 0.964, "300 K": 1.07, "400 K": 1.23, "500 K": 1.33, "600 K": 1.4}}, "dielectric_response": {"method": "Perturbation theory in r²SCAN+rVV10 by our DFT code, on a shifted 2×2×2 mesh, with the ions' part from the harmonic modes at Γ. One soft mode can dominate that part in a cell.", "known_error": "These weren't themselves checked against measurements. In 356 oxide cells both constants were a median 2% above those of a method in VASP, whose static constant erred by about 25% against measured oxides. That one was 1.6 to 1.8 times too high for five of nine films with much La or Zr, and only 0.4 to 0.6 of the four highest measured constants, those of Nb₂O₅, SrTa₂O₆, LaLuO₃ and a bismuth borate.", "electronic_dielectric_constant": 3.3, "static_dielectric_constant": 6.0, "mean_born_charges_e": {"B": 2.06, "N": -2.17, "O": -1.85, "Si": 3.25}}, "run_times": ["r²SCAN+rVV10 relaxation, perturbation theory with a field and Allen–Feldman sums in our DFT code (95 atoms): 336 s on 16 vCPUs (AMD EPYC)."]}